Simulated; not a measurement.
{"formula": "GdB12", "space_group": "Fm-3m", "property": "relaxed structure and formation energy", "method": {"name": "r²SCAN", "program": "dft", "known_error": "On alloys and other crystals with few anions or none in our tests, it missed measured formation enthalpies by 0.05 eV per atom and volumes by 1.5% on average. Its competing phases and elements may have used one too. Put on one zero, their energies agreed within 0.13 meV per atom in nine of ten, but about one magnetic run in fifty ended in another state."}, "notes": ["A learned potential took the relaxation's first steps, and DFT finished it. No distortion of lower symmetry was looked for, except any that an order of spins or orbitals brings, so the crystal may be unstable against one.", "The hull is built from a list of measured and predicted phases of these elements, in the same method. Most of those were relaxed by a learned potential and then loosely by DFT, which in a few left the potential's cell as it was.", "The states at the Fermi level are averaged over about 0.1 eV.", "The formation energy is relative to ferromagnetic hcp Gd and α-rhombohedral B.", "Our list of phases has no other structure of this formula, so none was compared.", "r²SCAN can choose the wrong magnetic order in a metal."], "values": {"formation_energy_eV_per_atom": -0.252, "energy_above_hull_meV_per_atom": 14, "cohesive_energy_eV_per_atom": 6.28, "band_gap_eV": 0.0, "states_at_fermi_level_per_eV_per_atom": 0.08, "unenhanced_sommerfeld_coefficient_mJ_per_K2_per_mol_of_atoms": 0.18, "density_g_per_cm3": 4.5, "volume_Å3_per_atom": 8.14, "magnetic_order": "antiferromagnetic", "kind_of_order_is_decided_in_this_method": true, "net_moment_μB_per_formula_unit": 0.0, "dimensions_of_bonding": 3, "is_polar": false, "nearest_neighbours_Å": {"B–B": 1.73, "Gd–B": 2.79}, "neighbours": {"Gd": "24 B at 2.79 Å", "B": "5 B (1 at 1.73 and 4 at 1.79 Å) and 2 Gd at 2.79 Å"}, "lowest_mixture_of_other_formulas": [{"formula": "GdB6", "space_group": "Pm-3m", "share_of_atoms": 0.538, "formation_energy_eV_per_atom": -0.494, "structure_is_from": "the Materials Project"}, {"formula": "B", "share_of_atoms": 0.462}], "energy_above_that_mixture_meV_per_atom": 14}, "measured": ["Measured: density 4.475 g/cm³ (cubic, theoretical density).", "Measured: density 4.475 g/cm³ (cubic)."], "structure": {"cell": {"a": 7.509}, "sites": [["Gd", "4a", 0, 0, 0], ["B", "48i", 0.5, 0.1688, 0.1688]], "relaxed_in": "r²SCAN", "before_relaxation": {"source": "a calculated one from the Materials Project", "space_group": "Fm-3m", "cell": {"a": 7.511}, "sites": [["Gd", "4a", 0, 0, 0], ["B", "48i", 0.5, 0.1688, 0.1688]]}}, "notes_on_the_results": {"notes": ["The relaxed crystal is itself among the listed phases, one from the Materials Project, and the Materials Project or the COD lists a sample in its space group."]}, "run_times": {"relaxation_and_ground_state": ["r²SCAN single point, 4 runs (13 atoms, spin-polarised): from 7 s (5×5×5 k-mesh) to 12 s (1,024 k-points) on 4 vCPUs (AMD EPYC), summing to 34 s.", "r²SCAN single point, 3 runs (26 atoms, spin-polarised): from 4 s (256 k-points, light settings) to 13 s (500 k-points) on 16 vCPUs (AMD EPYC), summing to 24 s.", "r²SCAN relaxation (13 atoms, 7×7×7 k-mesh, spin-polarised, 6 steps): 9 s on 16 vCPUs (AMD EPYC).", "r²SCAN single point (26 atoms, 500 k-points, spin-polarised): 31 s on 16 vCPUs (AMD EPYC).", "r²SCAN single point with band energies (26 atoms, 500 k-points, bands at 150 k-points, spin-polarised): 22 s on 16 vCPUs (AMD EPYC).", "Together these used 25 vCPU-minutes."]}}